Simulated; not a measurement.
{"formula": "Hf2ON2", "space_group": "P1", "property": "point defect", "of": {"defect": "N vacancy", "site": ["N", "1a", 0.9758, 0.2032, 0.9232]}, "method": {"name": "r²SCAN supercell at one k-point, searched from several starting structures in PBEsol, relaxed in VASP, given its energies by single points in our DFT code, corrected for its size, and set against HSE06's band edges", "program": "VASP 6.6.1 for the supercells' structures, with our DFT code for their energies, our DFT code for the band edges and the permittivity, and pydefect 0.10.1 for the correction", "known_error": "Seven anion vacancies' levels were 0.6 eV from measured ones on average; formation energies were 0.5 eV off for Schottky and Frenkel pairs, nearly all in halides, and a like calculation of neutral oxygen vacancies was 0.8 eV off. All those tests but the oxygen vacancies' had VASP's energies for the supercells, and not our DFT code's. The cells weren't relaxed again in our DFT code, which would usually change the energies only slightly. A capture's relaxation and emission peak are more sensitive to that."}, "notes": ["The remaining notes are on the crystal's structure and ground state.", "The gap in r²SCAN is typically 20 to 30% too narrow, by our tests."], "caution": "Some of these results are doubtful; see the notes after them.", "values": {"host_band_gap_eV": 3.17, "stable_charges": [3, 2, 1, 0], "further_charges_may_be_stable": true, "transition_levels": [{"charges": "+3/+2", "above_valence_band_eV": 1.25, "below_conduction_band_eV": 1.92}, {"charges": "+2/+1", "above_valence_band_eV": 1.84, "below_conduction_band_eV": 1.33}, {"charges": "+1/0", "above_valence_band_eV": null, "below_conduction_band_eV": null}], "formation_energy_with_fermi_level_at_valence_band_top_eV": {"+3": null, "+2": -1.81, "+1": 0.03, "0": null}, "formation_energy_with_fermi_level_in_mid_gap_eV": null, "growth_for_these_energies": {"favours_the_defect": "most", "chemical_potentials_from_elements_at_0_K_eV": {"N": -1.5}, "in_equilibrium_with": ["solid Hf₃O₃N₂ from our own calculations", "solid Hf₇N₈ from OQMD"]}, "opposite_growth": {"chemical_potentials_from_elements_at_0_K_eV": {"N": -1.03}, "in_equilibrium_with": ["N₂ gas at 1000 K and 1 bar"], "adds_to_formation_energy_eV": 0.47}, "unpaired_electrons": {"+3": null, "+2": 1, "+1": 0}, "capture_of_a_carrier": {"charge_before": 1, "captures": "hole", "zero_phonon_line_eV": 1.84, "relaxation_energy_eV": null, "mean_phonon_energy_meV": null, "huang_rhys_factor": null, "classical_barrier_to_nonradiative_capture_eV": null, "emission_peak_if_radiative_eV": null, "emission_width_at_300_K_eV": null}}, "structure": {"cell": {"a": 8.689, "b": 8.705, "c": 8.704, "alpha": 109.6, "beta": 109.45, "gamma": 109.24}, "sites": [["Hf", "1a", 0, 0, 0], ["Hf", "1a", 0.0036, 0.509, 0.5024], ["Hf", "1a", 0.0485, 0.2622, 0.7332], ["Hf", "1a", 0.2193, 0.4714, 0.1884], ["Hf", "1a", 0.2426, 0.21, 0.4716], ["Hf", "1a", 0.2614, 0.7278, 0.9696], ["Hf", "1a", 0.2842, 0.9717, 0.7633], ["Hf", "1a", 0.4716, 0.1842, 0.2251], ["Hf", "1a", 0.4976, 0.427, 0.9391], ["Hf", "1a", 0.5028, 0.9376, 0.4332], ["Hf", "1a", 0.5329, 0.755, 0.7152], ["Hf", "1a", 0.7135, 0.4679, 0.6879], ["Hf", "1a", 0.7543, 0.712, 0.4826], ["Hf", "1a", 0.7638, 0.2411, 0.983], ["Hf", "1a", 0.7929, 0.9817, 0.2628], ["Hf", "1a", 0.966, 0.6921, 0.2267], ["O", "1a", 0.2181, 0.737, 0.2147], ["O", "1a", 0.2675, 0.2728, 0.2509], ["O", "1a", 0.4764, 0.4942, 0.7071], ["O", "1a", 0.5198, 0.995, 0.7045], ["O", "1a", 0.7063, 0.6915, 0.2039], ["O", "1a", 0.7351, 0.9845, 0.0087], ["O", "1a", 0.7841, 0.9939, 0.5165], ["O", "1a", 0.9798, 0.4867, 0.7519], ["N", "1a", 0.0088, 0.2545, 0.4631], ["N", "1a", 0.023, 0.7732, 0.5079], ["N", "1a", 0.0232, 0.9498, 0.2317], ["N", "1a", 0.2067, 0.9504, 0.9643], ["N", "1a", 0.2442, 0.1803, 0.7019], ["N", "1a", 0.2885, 0.71, 0.7361], ["N", "1a", 0.2988, 0.4987, 0.9874], ["N", "1a", 0.4777, 0.6789, 0.4401], ["N", "1a", 0.4879, 0.1847, 0.4888], ["N", "1a", 0.5248, 0.9567, 0.2013], ["N", "1a", 0.5279, 0.2348, 0.0209], ["N", "1a", 0.7202, 0.4496, 0.4306], ["N", "1a", 0.7634, 0.4649, 0.9413], ["N", "1a", 0.7921, 0.7531, 0.7483], ["N", "1a", 0.9758, 0.2032, 0.9232], ["N", "1a", 0.9959, 0.4529, 0.2464]], "relaxed_in": "r²SCAN", "starting_structure": "a calculated one from the Materials Project"}, "ground_state": {"method": "r²SCAN", "program": "our DFT code", "energy_above_hull_meV_per_atom": 0, "magnetic_order": "none"}, "notes_on_the_results": {"notes": ["Charges from +3 to +1 were calculated, in a supercell of 80 atoms whose images lie 10.0 Å apart. There, at one mean-value k-point, away from Γ, VASP relaxed seven defect structures with PBEsol, and then, with r²SCAN, the best at each charge that the defect held. A relaxation stops, often at its first step in the second functional, once it is predicted to gain under 4 meV more in the first or 8 meV in the second, and that gain is counted. One that runs out of steps may have up to 50 meV left. The size correction (after Kumagai and Oba) uses a static permittivity of 23 to 25 by axis. Of three sites it is on the one that is lowest at a charge of +3, by 0.13 and 0.47 eV in PBEsol. Its other charges were started only there, and on another site its levels may differ. Of the 16 sites that N has, only three were calculated.", "Aligned by the mean electrostatic potential, HSE06's valence-band top lies 0.46 eV below r²SCAN's, and its conduction-band bottom 0.25 eV above r²SCAN's, whose gap is 2.45 eV with the supercell's settings. These values leave out spin–orbit coupling, which hardly changes the ground state's gap. Unless it is said below, a deep level stays put while those edges move, so its depth changes by that edge's shift.", "The formation energies and levels are from single points in our DFT code with r²SCAN, at the same k-point, on the structures that VASP relaxed: the perfect cell's and the defect's at charges of +3, +2 and +1. The elements' energies are our DFT code's too, as the chemical potentials are. The structures, the spins, the orbitals that decide which states count, the band masses and the relaxation that follows a capture are VASP's. So are r²SCAN's own gap and band edges above, and the energy by which the perfect crystal traps a carrier, which therefore compares only roughly with the energies here.", "The level (+1/0) isn't settled: at a charge of 0, its electron might trap itself in so polar a crystal, and no distortion that would trap it was calculated. It isn't known whether the defect can turn negative.", "At a charge of +3, its 4 nearest Hf (at first 2.11 to 2.27 Å away) move about 0.25 Å outwards. At a charge of +2, with one unpaired electron and 52% of the atoms' spin on three Hf, its 4 nearest Hf (at first 2.11 to 2.27 Å away) move about 0.15 Å outwards. At a charge of +1, its 4 nearest Hf (at first 2.11 to 2.27 Å away) move about 0.05 Å outwards.", "At a charge of +1 the defect can capture a hole from the valence-band top, which frees 1.84 eV. The energy that the atoms then give to phonons is too sensitive to the small forces that were left on the initial structure, so it isn't given, and nor is what follows from it. Any error in HSE06's gap passes into these energies. The hole is taken from its band's edge, though by this method it first traps itself in this crystal, by perhaps 0.23 eV, which would lower the zero-phonon line by as much.", "These further numbers aren't settled. With a calculated band mass of 0.65 free-electron masses, a hydrogen-like model would bind the electron at a charge of 0 by roughly 0.015 eV.", "With the Fermi level at the valence-band top, O on N's site and a distant vacancy of O together cost 0.9 eV less by VASP, so there this vacancy may turn into such a pair. A separate search, for the crystal's doping limits, found this defect lower, with a formation energy at the valence-band top of 6.10 eV at a charge of −1 (for a charged state, that is VASP's energy plus the two codes' difference in this study), though perhaps on another site. So a stable charge or a level may be missing or wrong here.", "These numbers aren't settled, and are only for information. With the Fermi level at the valence-band top, the formation energy came out at 3.18 eV or less at a charge of 0. A bound isn't a run's energy, but that of the next charge with a weakly bound carrier added.", "N₂ and O₂ are taken as no richer than at 1000 K and 1 bar, and all else is at 0 K. With the Fermi level near enough to the valence-band top its energy is below zero, so it would form until it had pushed the Fermi level back.", "HSE06 often makes so wide a gap too narrow, by a few tenths of an eV or, in the widest, by over 2 eV, so levels may lie further from one edge or both than is given, and one just inside the true gap may be missed. The edges' error also passes into the formation energies of charged states, and of those with a shallow or localised carrier.", "Another form of this crystal is 2 meV per atom lower, so this one may be unstable to a distortion that this supercell can't hold.", "Separate calculations, on this crystal or similar ones, suggest that, at a charge of +3, the vacancy may have a lower structure than this search found, in which an atom of another element has left its own site for the empty one. So the values that this is estimated to change most aren't given, and others may be off by some tenths of an eV. The other values and notes are for the structures that were found, which may persist behind a barrier that wasn't calculated."]}, "run_times": {"this_property": ["Our DFT code, r²SCAN single point (40 atoms, 3×3×3 k-mesh): 23 s on 16 vCPUs (AMD EPYC).", "Our DFT code, HSE06 single point with band energies (40 atoms, 3×3×3 k-mesh, bands at 1 k-point): 13 min on 32 vCPUs (Intel Xeon).", "Our DFT code, r²SCAN single point with band energies (40 atoms, 48 k-points, bands at 4 k-points): 51 s on 16 vCPUs (AMD EPYC).", "Our DFT code, r²SCAN DFPT Γ-point phonons, permittivity and Born charges with their ground state (40 atoms, 3×3×3 k-mesh, further k-points of its own for the field's response): 11 min on 16 vCPUs (AMD EPYC).", "pydefect, finite-size charge corrections, 12 runs: 2 to 4 s each on 4 vCPUs, summing to 32 s.", "Our DFT code, r²SCAN single point, 4 runs (1 k-point): from 36 s (80 atoms) to 2.0 min (79 atoms, spin-polarised, charged cell) on 4 vCPUs (Intel Xeon), summing to 4.5 min.", "Its runs, timed or not, include those on the perfect crystal, and any on an element, but not those behind its hull of competing phases."]}}